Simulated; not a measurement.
{"formula": "Sc2AuIn", "space_group": "Fm-3m", "property": "Bader charges", "method": {"name": "r²SCAN, with Bader's analysis of the density", "program": "our DFT code", "known_error": "In our tests on over 100 crystals, our DFT code's and VASP's mean charges of an element differed by 0.01 e in the median, and by about 0.3 e at most, in perchlorates, where our DFT code's match a calculation with all the electrons."}, "notes": ["A Bader charge is not an oxidation state: in a salt it's usually smaller, and in an alloy it also counts how the atoms share the space.", "Our own script averages the atoms' charges, and gives any maximum of the density on a bond between two like atoms of a non-metal or metalloid to those atoms.", "Electrons between the atoms, as in an electride, count as an atom's unless the density has a maximum there.", "The values leave out spin–orbit coupling."], "caution": "The crystal's structure or ground state is in some doubt; see the notes after the results.", "values": {"mean_charges_e": {"Sc": 1.54, "Au": -1.86, "In": -1.22}, "mean_basin_volumes_Å3": {"Sc": 12.0, "Au": 30.6, "In": 28.9}}, "structure": {"cell": {"a": 6.943}, "sites": [["Sc", "8c", 0.25, 0.25, 0.25], ["Au", "4a", 0, 0, 0], ["In", "4b", 0.5, 0.5, 0.5]], "relaxed_in": "r²SCAN", "starting_structure": "a calculated one from the Alexandria database"}, "ground_state": {"method": "r²SCAN", "program": "our DFT code", "energy_above_hull_meV_per_atom": 59, "magnetic_order": "none"}, "notes_on_the_results": {"notes": ["The remaining notes are on the crystal's structure and ground state.", "Another structure of this formula, one from Alexandria in space group P4/mmm, lies 35 meV per atom below the crystal."]}, "run_times": {"this_property": ["Our DFT code, r²SCAN single point with Bader charges (4 atoms, 14×14×14 k-mesh): 15 s on 4 vCPUs (Intel Xeon)."]}}